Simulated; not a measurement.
{"formula": "La3YTi4O14", "space_group": "R-3m", "property": "large polarons", "method": {"name": "r²SCAN, by Fröhlich's model and Feynman's solution of it, from the band masses, the Born charges and the vibrations at Γ", "program": "dft", "known_error": "In our tests on six simple semiconductors and halides, the electrons' coupling lay within 20% of the value that follows from measurements in five (listed by Devreese, arXiv:cond-mat/0004497) and was half of it in CuCl (whose measured phonon we took from memory), and holes, edges of d or f bands and compounds of Pb, Bi or Po weren't tested."}, "notes": ["The remaining notes are on the crystal's structure and ground state.", "In a wide-gap oxide of Ti, V, Nb, Ta, Mo or W, the gap in r²SCAN is typically 0 to 15% below the measured edge of absorption, by our tests."], "structure": {"cell": {"a": 7.314, "c": 17.926}, "sites": [["La", "9d", 0.5, 0, 0.5], ["Y", "3a", 0, 0, 0], ["Ti", "3b", 0, 0, 0.5], ["Ti", "9e", 0.5, 0, 0], ["O", "6c", 0, 0, 0.1188], ["O", "18h", 0.1321, 0.8679, 0.441], ["O", "18h", 0.134, 0.866, 0.6902]], "relaxed_in": "r²SCAN", "starting_structure": "a calculated one from the Materials Project"}, "values": {"electron_frohlich_coupling": null, "electron_polaron_binding_meV": null, "electron_polaron_mass_m_e": null, "hole_frohlich_coupling": null, "hole_polaron_binding_meV": null, "hole_polaron_mass_m_e": null, "mean_longitudinal_polar_phonon_meV": null}, "ground_state": {"method": "r²SCAN", "program": "dft", "energy_above_hull_meV_per_atom": 50, "magnetic_order": "none"}, "notes_on_the_results": {"notes": ["A vibration at Γ is imaginary, at 86i cm⁻¹, so the crystal would distort. That vibration's kinetic energy is 99% Ti. The model can't be solved with that vibration. ε∞, which doesn't depend on the vibrations, is 5.54."]}, "run_times": {"this_property": ["r²SCAN DFPT Γ-point phonons, permittivity and Born charges with their ground state (22 atoms, 50 k-points, further k-points of its own for the field's response): 53 s on 16 vCPUs (AMD EPYC).", "r²SCAN single point with band energies (22 atoms, 50 k-points, bands at 56 k-points): 7 s on 16 vCPUs (AMD EPYC).", "r²SCAN single point with band energies, 2 runs (22 atoms, 50 k-points, bands at 5 k-points): 13 to 16 s each on 4 vCPUs (Intel Xeon).", "Together these used 18 vCPU-minutes."]}}